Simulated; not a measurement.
{"formula": "AlN", "space_group": "F-43m", "property": "relaxed structure and ground state", "method": {"name": "BEEF-vdW", "program": "VASP 6.6.1", "in_general": "The crystal is relaxed with density functional theory in VASP, a plane-wave PAW code, using BEEF-vdW, a nonlocal van der Waals functional that was trained on molecules, solids and surfaces, with spin. DFT starts from a learned potential's guess (PET-MAD or PET-OMat) where that lies near the starting structure, and from the starting structure too where the guess goes far. A few collinear magnetic orders are tried wherever a moment survives, and the relaxation keeps the starting symmetry unless such an order lowers it. All this is at 0 K, for perfectly ordered crystals, without zero-point energy, spin–orbit coupling or a Hubbard U. VASP gives the energies, forces and stresses, and our own optimiser moves the atoms and the cell, with the stress corrected for the finite cutoff."}, "structure": {"cell": {"a": 4.405}, "sites": [["Al", "4a", 0, 0, 0], ["N", "4c", 0.25, 0.25, 0.25]], "relaxed_in": "BEEF-vdW", "starting_structure": "a calculated one from the Materials Cloud three-dimensional crystals database, as copied in the data set Massive Atomic Diversity", "before_relaxation": {"space_group": "F-43m", "cell": {"a": 4.378}, "sites": [["Al", "4a", 0, 0, 0], ["N", "4c", 0.25, 0.25, 0.25]]}}, "values": {"volume_Å3_per_atom": 10.69, "density_g_per_cm3": 3.18, "formation_energy_eV_per_atom": -1.357, "band_gap_eV": 3.56, "least_direct_gap_eV": 4.15, "magnetic_order": "none"}, "notes_on_the_results": {"notes": ["Relaxed AlN: space group F-43m, 2 atoms in the primitive cell, 10.69 Å³ per atom, 3.18 g/cm³", "Neighbours: Al has 4 N at 1.91 Å [AlN₄ tetrahedron]. N has 4 Al at 1.91 Å. The shortest Al–Al distance is 3.11 Å.", "Formation energy: −1.357 eV per atom, from fcc Al (space group Fm-3m) and N₂ molecules.", "Magnetism: no moments survive from a start with parallel spins.", "Band gap (BEEF-vdW): 3.56 eV, indirect, from Γ to X. The least direct gap is 4.15 eV, at Γ."]}, "run_times": {"this_calculation": ["VASP, BEEF-vdW single point, 2 runs (2 atoms): 7 s (10×10×10 k-mesh) and 12 s (6×6×6 k-mesh, spin-polarised, light settings) on 16 vCPUs (AMD EPYC).", "The learned potential PET-OMat, finite-difference Hessian to precondition DFT's relaxation (2 atoms): 7 s on 4 vCPUs (AMD EPYC).", "VASP, BEEF-vdW relaxation (2 atoms, 6×6×6 k-mesh, 2 steps): 10 s on 16 vCPUs (AMD EPYC).", "VASP, BEEF-vdW single point with band energies (2 atoms, 432 k-points, bands at 120 k-points): 27 s on 16 vCPUs (AMD EPYC).", "Together these used 15 vCPU-minutes."]}}